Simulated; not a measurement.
{"formula": "Ti3CSe3", "space_group": "P2_1/m", "property": "relaxed structure and formation energy", "method": {"name": "r²SCAN", "program": "dft", "known_error": "On compounds other than oxides and halides in our tests, it missed measured formation enthalpies by 0.06 eV per atom and volumes by 1.6% on average. Its competing phases and elements may have used any of our builds. Put on one zero, their energies agreed within 0.13 meV per atom in nine of ten, but about one magnetic run in fifty ended in another state."}, "notes": ["A learned potential took the relaxation's first steps, and DFT finished it. No distortion of lower symmetry was looked for, except any that an order of spins or orbitals brings, so the crystal may be unstable against one.", "The hull is built from a list of measured and predicted phases of these elements, in the same method. Most of those were relaxed by a learned potential and then loosely by DFT, which in a few left the potential's cell as it was.", "In our tests the cohesive energies of 22 transition metals missed by 0.4 eV per atom on average, and a compound carries its elements' errors in proportion.", "The states at the Fermi level are averaged over about 0.1 eV.", "A label such as Ti1 counts that element's sites, in the structure's order.", "The formation energy is relative to ω-Ti (lower in r²SCAN than its usual form), graphite and trigonal Se.", "Our list of phases has no other structure of this formula, so none was compared."], "values": {"formation_energy_eV_per_atom": -1.225, "energy_above_hull_meV_per_atom": 32, "cohesive_energy_eV_per_atom": 5.4, "band_gap_eV": 0.0, "states_at_fermi_level_per_eV_per_atom": 0.29, "unenhanced_sommerfeld_coefficient_mJ_per_K2_per_mol_of_atoms": 0.67, "density_g_per_cm3": 5.44, "volume_Å3_per_atom": 17.1, "magnetic_order": "none", "dimensions_of_bonding": 3, "is_polar": false, "nearest_neighbours_Å": {"Ti–C": 2.11, "Ti–Se": 2.48}, "neighbours": {"Ti1": "3 C (1 at 2.20 and 2 at 2.26 Å), 3 Se (2 at 2.64 and 1 at 2.66 Å) and 7 Ti at 2.88 to 3.16 Å [TiC₃Se₃ octahedron, angles 79 to 97°]", "Ti2": "1 C at 2.11 Å, 5 Se (2 at 2.50, 2 at 2.51 and 1 at 2.99 Å) and 4 Ti (2 at 3.04 and 2 at 3.16 Å) [TiCSe₅ octahedron, uneven bonds, angles 80 to 100°]", "Ti3": "2 C at 2.18 Å (101° apart), 4 Se (1 at 2.48, 1 at 2.50 and 2 at 2.81 Å) and 5 Ti (1 at 2.88, 2 at 3.04 and 2 at 3.15 Å) [TiC₂Se₄ octahedron, uneven bonds, angles 74 to 101°]", "C": "6 Ti at 2.11 to 2.26 Å", "Se1": "4 Ti (2 at 2.50, 1 at 2.66 and 1 at 2.99 Å)", "Se2": "5 Ti (1 at 2.48, 2 at 2.64 and 2 at 2.81 Å)", "Se3": "3 Ti (1 at 2.50 and 2 at 2.51 Å)"}, "lowest_mixture_of_other_formulas": [{"formula": "Ti5Se8", "space_group": "C2/m", "share_of_atoms": 0.619, "formation_energy_eV_per_atom": -1.353, "structure_is_by_analogy": true}, {"formula": "TiC", "space_group": "Fm-3m", "share_of_atoms": 0.191, "formation_energy_eV_per_atom": -0.98, "structure_is_from": "the Materials Project"}, {"formula": "Ti2CSe", "space_group": "P6_3/mmc", "share_of_atoms": 0.191, "formation_energy_eV_per_atom": -1.22, "structure_is_by_analogy": true}], "energy_above_that_mixture_meV_per_atom": 32}, "structure": {"cell": {"a": 7.152, "b": 3.372, "c": 9.93, "beta": 91.09}, "sites": [["Ti", "2e", 0.0948, 0.25, 0.3961], ["Ti", "2e", 0.114, 0.25, 0.8294], ["Ti", "2e", 0.6925, 0.25, 0.3818], ["C", "2e", 0.1145, 0.25, 0.6174], ["Se", "2e", 0.1369, 0.25, 0.1307], ["Se", "2e", 0.6224, 0.25, 0.6254], ["Se", "2e", 0.6304, 0.25, 0.1335]], "relaxed_in": "r²SCAN", "before_relaxation": {"source": "a calculated one from the Alexandria database", "space_group": "P2_1/m", "cell": {"a": 7.181, "b": 3.362, "c": 9.947, "beta": 91.02}, "sites": [["Ti", "2e", 0.0947, 0.25, 0.3957], ["Ti", "2e", 0.1134, 0.25, 0.8289], ["Ti", "2e", 0.6933, 0.25, 0.3826], ["C", "2e", 0.1138, 0.25, 0.6167], ["Se", "2e", 0.1398, 0.25, 0.1289], ["Se", "2e", 0.6215, 0.25, 0.6279], ["Se", "2e", 0.6293, 0.25, 0.1328]]}}, "notes_on_the_results": {"notes": ["Through its 3 C and 3 Se, Ti1 shares edges with 10 Ti, and corners with 6 Ti (Ti–C/Se–Ti 170 to 176°). Through its 1 C and 5 Se, Ti2 shares edges with 8 Ti, and corners with 2 Ti (Ti–C/Se–Ti 170 to 176°). Through its 2 C and 4 Se, Ti3 shares edges with 10 Ti, and corners with 4 Ti (Ti–C/Se–Ti 173 to 176°).", "The strongest bonds, judged by their lengths, form a three-dimensional network, which would be layers without the Ti–Se bonds of 2.99 Å or more.", "No lower state came from starting with parallel or opposed spins.", "It has no gap, as the valence and conduction bands overlap, by at least 0.27 eV."]}, "run_times": {"relaxation_and_ground_state": ["The learned potential PET-MAD, first guess at the structure, which DFT may not use (14 atoms): 11 s on 4 vCPUs (Intel Xeon).", "r²SCAN single point, 3 runs (14 atoms): from 16 s (140 k-points, light settings) to 28 s (40 k-points, spin-polarised) on 4 vCPUs, summing to 61 s.", "r²SCAN single point, 9 runs: from 11 s (14 atoms, 140 k-points, spin-polarised, light settings) to 31 s (28 atoms, 72 k-points, spin-polarised, light settings) on 16 vCPUs (AMD EPYC), summing to 2.8 min.", "r²SCAN relaxation (14 atoms, 162 k-points, 6 steps): 18 s on 16 vCPUs (AMD EPYC).", "r²SCAN single point with band energies, 3 runs (14 atoms, 192 k-points): from 11 s (bands at 15 k-points) to 21 s (bands at 270 k-points) on 16 vCPUs (AMD EPYC), summing to 44 s.", "Together these used 67 vCPU-minutes."]}}